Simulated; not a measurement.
{"formula": "MnCuAu5", "space_group": "P4/mmm", "property": "orbital make-up of the electronic states", "method": {"name": "r²SCAN, with Löwdin's projections of the states", "program": "our DFT code", "known_error": "In our tests on 61 crystals, our DFT code and VASP agreed within 0.05 eV on a centre and 1 point on a share nine times in ten, but another choice of orbitals often changes a share by 10 to 60% of itself, and typically moves a centre by 0.1 eV, or by 0.3 for an early metal's d and 0.7 for a metal's p."}, "notes": ["Our DFT code projects the states on free atoms' orbitals, made orthogonal by Löwdin's method, and our own script averages over energy, so counts and shares are approximate.", "A shell's centre is the mean energy of the middle 80% of its filled states, over all its element's atoms, and its marks are the means around their 10% and 90% points. Its count includes its share of the bonds, so a formally empty shell has one too.", "Energies are from the Fermi level, and states are counted down to −12 eV. A shell may have gaps between its marks, so its centre is a mean and needn't be a level. Weight in a distant band can pull a mark far out, and the centre too.", "Densities of states are of both spins, and are converged to about 5%, except beside narrow peaks and in dips. Those at the Fermi level are averaged over about 0.1 eV, so beside a steep edge they take in its tail.", "These states are calculated without spin–orbit coupling, which would split Au 5d.", "The remaining notes are on the crystal's structure and ground state.", "r²SCAN can give a metal moments that are too large, or that the real one lacks, and can choose the wrong order."], "caution": "Some of these results are doubtful; see the notes after them.", "values": {"filled_shells": {"Mn 3d": {"electrons_per_atom": 5.4, "centre_eV": -3.74, "lower_mark_eV": -5.8, "upper_mark_eV": -2.3}, "Cu 3d": {"electrons_per_atom": 9.8, "centre_eV": -2.85, "lower_mark_eV": -5.0, "upper_mark_eV": -1.9}, "Au 5d": {"electrons_per_atom": 9.7, "centre_eV": -4.75, "lower_mark_eV": -6.6, "upper_mark_eV": -2.7}}, "states_at_the_fermi_level_per_eV_per_atom": 0.23, "mean_states_per_eV_per_atom_in_ranges_from_the_fermi_level": {"−1.5 to 0 eV": 0.26, "−0.3 to 0 eV": 0.21, "0 to 0.3 eV": 0.28, "0 to 1.5 eV": 0.41}, "shares_at_the_fermi_level_percent": {"Au 5d": 20, "Mn 3d": 11, "Cu 3d": 4, "the rest": 65}, "states_at_the_fermi_level_per_eV_per_atom_of_its_element": {"Mn 3d": 0.18, "Cu 3d": 0.058, "Au 5d": 0.066}}, "structure": {"cell": {"a": 4.11, "c": 7.094}, "sites": [["Mn", "1a", 0, 0, 0], ["Cu", "1d", 0.5, 0.5, 0.5], ["Au", "1c", 0.5, 0.5, 0], ["Au", "4i", 0, 0.5, 0.2812]], "relaxed_in": "r²SCAN", "starting_structure": "a calculated one from the Alexandria database"}, "ground_state": {"method": "r²SCAN", "program": "our DFT code", "energy_above_hull_meV_per_atom": 45, "magnetic_order": "antiferromagnetic"}, "notes_on_the_results": {"notes": ["Within 1.5 eV of the Fermi level the density of states, per eV and atom and averaged over about 0.1 eV, is highest (0.65) at the upper end of that range. Within 1.5 eV of the Fermi level it is lowest (0.21) at −0.15 eV.", "The rest of the states lies in shells that aren't named, such as most elements' outer s, or in no orbital, as between the atoms. At the Fermi level it is so large that the named shells are a poor description. Most metals' empty p shells aren't projected on, so their neighbours' counts and shares take in part of that weight."]}, "run_times": {"this_property": ["Our DFT code, r²SCAN single point with density of states (14 atoms, 225 k-points, 1,296-point k-mesh for the density of states, spin-polarised): 66 s on 16 vCPUs (AMD EPYC)."]}}